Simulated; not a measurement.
{"formula": "Zn2SiO4", "space_group": "Pbca", "property": "surface energy and band edges", "of": {"face": "(0 0 1)", "termination": "2 O, with Zn at 0.58 Å beneath it as cut"}, "method": {"name": "r²SCAN on a slab, with HSE06 for the band edges that are marked so", "program": "dft", "known_error": "In our tests on ten faces, ionisation energies were on average 0.4 eV off in HSE06 and 0.8 in r²SCAN, and up to 1.1 and 1.7 too low (MgO), and seven faces' affinities 0.3 and 0.4 eV off on average, and up to 0.9 and 1.2; the surface energy is untested."}, "notes": ["The cut breaks 12.0 Zn–O (1.99 to 2.03 Å) bonds per nm², for the two new faces together.", "The slab is bare and stoichiometric. A learned potential (PET-OMat) chose its cut and starting positions, from which r²SCAN relaxed it, with its middle held. A reconstruction may have been missed.", "The remaining notes are on the crystal's structure and ground state.", "The measured crystal that matches it was made under high pressure, and may be only metastable at normal pressure.", "A real form can lie above another if it is made at high pressure or temperature. DFT can also misrank two forms, as r²SCAN puts rutile above anatase, and hcp Co above bcc.", "The gap in r²SCAN is typically 20 to 30% too narrow, by our tests."], "caution": "The crystal's structure or ground state is in some doubt; see the notes after the results.", "structure": {"cell": {"a": 6.108, "b": 10.905, "c": 9.678}, "sites": [["Zn", "8c", 0.0563, 0.1594, 0.185], ["Zn", "8c", 0.1539, 0.5634, 0.9193], ["Si", "8c", 0.1371, 0.6246, 0.6196], ["O", "8c", 0.0758, 0.1359, 0.9814], ["O", "8c", 0.0971, 0.5132, 0.7301], ["O", "8c", 0.1495, 0.0987, 0.5231], ["O", "8c", 0.1686, 0.7511, 0.2148]], "relaxed_in": "r²SCAN", "starting_structure": "a measured one from the Crystallography Open Database", "slab": {"atoms": 168, "thickness_A": 29.0, "surface_cell": {"a": 6.11, "b": 10.9, "gamma": 90.0}}}, "values": {"surface_energy_J_per_m2": 0.72, "ionisation_energy_eV": 7.6, "electron_affinity_eV": 4.25, "ionisation_energy_hse06_eV": 8.48, "electron_affinity_hse06_eV": 3.83, "gap_at_face_eV": 3.35, "tensile_surface_stress_averaged_over_directions_N_per_m": 0.2, "outer_atoms_move_out_from_slab_middle_A": {"O": {"least": -0.31, "greatest": -0.05}}}, "ground_state": {"method": "r²SCAN", "program": "dft", "energy_above_hull_meV_per_atom": 45, "magnetic_order": "none"}, "notes_on_the_results": {"notes": ["The remaining notes are on the crystal's structure and ground state.", "The crystal lies 45 meV per atom above another structure of this formula, a measured one (COD 9007627) in space group R-3."]}, "run_times": {"this_property": ["The learned potential PET-OMat, first guess at the structure, which DFT may not use (56 atoms): 13 s on 4 vCPUs (Intel Xeon).", "The learned potential PET-OMat, screening and relaxations of candidate slabs, 4 runs: from 4.3 min (at most 128 atoms, 1 face) to 18 min (at most 200 atoms, 6 faces) on 16 vCPUs (AMD EPYC), summing to 40 min.", "r²SCAN relaxation in a fixed cell, 6 runs (6 k-points, cell with vacuum): from 21 s (56 atoms, 5 steps) to 2.5 min (168 atoms, 7 steps) on 16 vCPUs (AMD EPYC), summing to 6.5 min.", "r²SCAN single point, 11 runs: from 12 s (56 atoms, 24 k-points) to 2.0 min (168 atoms, 8 k-points, cell with vacuum) on 16 vCPUs, summing to 6.5 min.", "r²SCAN single point (56 atoms, 4 k-points, cell with vacuum): 30 s on 4 vCPUs (AMD EPYC).", "r²SCAN single point with band energies, 4 runs: from 10 s (56 atoms, 18 k-points, bands at 1 k-point) to 4.0 min (168 atoms, 8 k-points, bands at 14 k-points, cell with vacuum) on 16 vCPUs (AMD EPYC), summing to 7.7 min.", "r²SCAN single point with band energies (56 atoms, 12 k-points, bands at 1 k-point): 21 s on 4 vCPUs (AMD EPYC).", "HSE06 single point with band energies (56 atoms, 12 k-points, bands at 1 k-point): 38 s on 32 vCPUs (AMD EPYC).", "HSE06 single point, 3 runs (cell with vacuum): from 64 s (56 atoms, 4 k-points) to 2.5 min (112 atoms, 4 k-points) on 16 vCPUs (AMD EPYC), summing to 5.0 min.", "Together these used 18 vCPU-hours.", "These runs were for 3 cuts of its faces together."]}}